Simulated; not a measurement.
{"formula": "NaCuBr4", "space_group": "P2_1/c", "property": "electric field gradients and quadrupole couplings", "method": {"name": "r²SCAN+rVV10", "program": "dft", "known_error": "In our tests on 74 crystals, 83 quadrupole couplings of various elements lay typically 10% from the measured ones, and within 25% four times in five, though small ones can be far off."}, "notes": ["The gradients are for atoms at rest. Vzz is the tensor's principal value of largest size. A coupling is the size of eQVzz/h, for the isotope's tabulated quadrupole moment Q (Stone, IAEA, INDC(NDS)-0833, 2021). A site's number counts its element's sites in the structure's order."], "caution": "Some of these results are doubtful; see the notes after them.", "values": {"sites": {"Na": {"Vzz_1e21_V_per_m2": 0.59, "asymmetry": 0.93, "isotope": "23Na", "quadrupole_coupling_size_MHz": 1.49, "highest_NQR_line_MHz": 0.845}, "Cu": {"Vzz_1e21_V_per_m2": -11.5, "asymmetry": 0.06, "Vzz_axis": "at 88° to its shortest bond (to Br)", "isotope": "63Cu", "quadrupole_coupling_size_MHz": 61.2, "highest_NQR_line_MHz": 30.6}, "Br1": {"Vzz_1e21_V_per_m2": 49.8, "asymmetry": 0.18, "isotope": "79Br", "quadrupole_coupling_size_MHz": 371, "highest_NQR_line_MHz": 187}, "Br2": {"Vzz_1e21_V_per_m2": 52.6, "asymmetry": 0.15, "isotope": "79Br", "quadrupole_coupling_size_MHz": 393, "highest_NQR_line_MHz": 197}}}, "structure": {"cell": {"a": 6.859, "b": 4.154, "c": 12.874, "beta": 119.04}, "sites": [["Na", "2a", 0, 0, 0], ["Cu", "2d", 0.5, 0, 0.5], ["Br", "4e", 0.2153, 0.1745, 0.858], ["Br", "4e", 0.3298, 0.0077, 0.6184]], "relaxed_in": "r²SCAN+rVV10", "starting_structure": "a calculated one from the Alexandria database"}, "ground_state": {"method": "r²SCAN+rVV10", "program": "dft", "energy_above_hull_meV_per_atom": 64, "magnetic_order": "none"}, "notes_on_the_results": {"notes": ["Among the atoms of Cu, Vzz lies along 2 different directions.", "By Löwdin's projections, Cu's d orbitals hold 9.47 electrons, and dxy + dx²−y² − (dxz + dyz)/2 − dz² is −0.47, with z along the axis of Vzz. These counts move charge from anions to cations, so they compare only between sites with like neighbours, and to about 0.03 electron. A positive imbalance makes Vzz more positive, but uneven p orbitals, which aren't counted, often outweigh it.", "Where the asymmetry is near 1, Vzz's sign and axis say little.", "The remaining notes are on the crystal's structure and ground state.", "In r²SCAN+rVV10, a gap as narrow as this crystal's is often half the real one, or less."]}, "run_times": {"this_property": ["r²SCAN+rVV10 single point with electric field gradients (12 atoms, 120 k-points): 9 s on 16 vCPUs (Intel Xeon).", "r²SCAN+rVV10 single point (12 atoms, 120 k-points): 13 s on 16 vCPUs (Intel Xeon).", "Together these used 5.9 vCPU-minutes."]}}